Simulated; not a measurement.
{"formula": "PtZn2Ga", "space_group": "C2/m", "property": "plasma frequency and Fermi velocity", "method": {"name": "r²SCAN", "program": "The DFT code and BoltzTraP2 26.3.1", "known_error": "In our tests on 28 metals, its plasma frequencies missed the measured ones by 13% in the median and were mostly too high, most of all in the magnets Fe and FeSn, at 1.7 and 2.6 times the measured."}, "notes": ["BoltzTraP2 interpolated the bands from 485 irreducible k-points. The sums over the Fermi surface are at 300 K, without spin–orbit coupling. The plasma frequency is Drude's, unscreened. All electrons are taken to have one mean free path λ, which isn't calculated. Correlations that make electrons heavier are left out."], "structure": {"cell": {"a": 9.296, "b": 4.24, "c": 7.756, "beta": 125.74}, "sites": [["Pt", "4i", 0.3238, 0, 0.287], ["Zn", "2a", 0, 0, 0], ["Zn", "2c", 0, 0, 0.5], ["Zn", "4i", 0.3527, 0, 0.6394], ["Ga", "4i", 0.3153, 0, 0.9501]], "relaxed_in": "r²SCAN", "starting_structure": "a calculated one from the Alexandria database"}, "values": {"plasma_frequency_eV": 5.71, "rms_fermi_velocity_1e5_m_per_s": 9.26, "resistivity_times_mean_free_path_1e-16_ohm_m2": 14.8, "lowest_plasma_frequency_eV": 4.48, "highest_plasma_frequency_eV": 6.61, "resistivity_times_mean_free_path_along_best_axis_1e-16_ohm_m2": 11.5, "resistivity_times_mean_free_path_along_worst_axis_1e-16_ohm_m2": 22.5}, "ground_state": {"method": "r²SCAN", "program": "dft", "energy_above_hull_meV_per_atom": 67, "magnetic_order": "none"}, "notes_on_the_results": {"notes": ["The plasma frequency is 6.61 eV along b, 5.83 at 10° from the normal to the ab plane and 4.48 at 10° from a, with a root mean square of 5.71. On their own k-mesh, these sums have 0.23 states per eV and atom at the Fermi level.", "The resistivity times λ is 11.5 × 10⁻¹⁶ Ω m² along b, 14.0 at 6° from the normal to the ab plane and 22.5 at 6° from a, with a harmonic mean of 14.8.", "The remaining notes are on the crystal's structure and ground state.", "Another structure of this formula, one from Alexandria in space group P6_3/mmc, lies 65 meV per atom below the crystal."]}, "run_times": {"this_property": ["r²SCAN single point with band energies, 3 runs (8 atoms, 375 k-points): from 5 s (bands at 164 k-points) to 11 s (bands at 485 k-points) on 16 vCPUs, summing to 23 s.", "BoltzTraP2, band interpolation and Boltzmann transport, 2 runs (8 atoms, 4 bands): 8 s (164 irreducible k-points) and 9 s (485 irreducible k-points) on 4 vCPUs (AMD EPYC).", "Together these used 7.3 vCPU-minutes."]}}